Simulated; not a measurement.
{"series": "Reductive elimination of H–NHMe from MH2(NHMe), in the gas", "what_changes": "the central atom, M", "about": "These values are gathered from the members' own records, and the series may have further members that aren't given here. A pair of members is compared in the methods that have both. The methods disagree on it if two put it in opposite orders, each by more than any stated margin, and it's otherwise too close to tell if one is within that margin. Signs are counted likewise. A percentage is null where the mean size is within the margin. Agreement between methods doesn't show that they're right.", "quantities": [{"quantity": "the reaction's enthalpy at 298 K, in kJ/mol", "methods_and_checks": ["Single points, in Gaussian bases, on PBE0-D3(BJ) structures, with shared vibrational and spin–orbit terms. CCSD(T) is in a triple-zeta basis, with MP2's correction to quadruple zeta. A member may never have been made. The check that follows covers only the members that are marked as within it. On 16 measured enthalpies of reductive elimination (of H2, CH4, SiH4 or a halogen, mostly from groups 13 and 14), ωB97M-V is off by a mean of 11 kJ/mol (3.7%), and passes the marks that were set beforehand."], "members": [{"member": "BH2(NHMe)", "note": "The DFT code warned of the saddle in ωB97M-V (changed spin), so that method's value is less sure. Its own record has more doubts.", "ωB97M-V": 506.7, "PBE0-D3(BJ)": 527.2, "r²SCAN-D4": 528.9, "ωB97M(2)": 512.0, "CCSD(T)": 487.3}, {"member": "AlH2(NHMe)", "note": "The DFT code warned of the saddle in ωB97M-V (changed spin), so that method's value is less sure. Its own record has more doubts.", "ωB97M-V": 210.0, "PBE0-D3(BJ)": 214.8, "r²SCAN-D4": 236.5, "ωB97M(2)": 212.4, "CCSD(T)": 212.3}, {"member": "GaH2(NHMe)", "ωB97M-V": 110.0, "PBE0-D3(BJ)": 117.8, "r²SCAN-D4": 135.0, "ωB97M(2)": 120.8, "CCSD(T)": 114.6}, {"member": "InH2(NHMe)", "ωB97M-V": 25.7, "PBE0-D3(BJ)": 22.9, "r²SCAN-D4": 34.9, "ωB97M(2)": 25.8, "CCSD(T)": 15.2}, {"member": "PH2(NHMe)", "ωB97M-V": 218.6, "PBE0-D3(BJ)": 207.5, "r²SCAN-D4": 202.0, "ωB97M(2)": 211.8, "CCSD(T)": 201.0}, {"member": "AsH2(NHMe)", "ωB97M-V": 121.9, "PBE0-D3(BJ)": 125.7, "r²SCAN-D4": 124.7, "ωB97M(2)": 130.3, "CCSD(T)": 120.7}, {"member": "SbH2(NHMe)", "ωB97M-V": 73.1, "PBE0-D3(BJ)": 74.8, "r²SCAN-D4": 73.0, "ωB97M(2)": 79.1, "CCSD(T)": 72.1}, {"member": "BiH2(NHMe)", "note": "BiH has a degenerate ground state, whose spin–orbit lowering (about 30 kJ/mol to first order) is treated only roughly, and may be missed in part or wholly. Every method shares that error.", "ωB97M-V": -23.6, "PBE0-D3(BJ)": -18.7, "r²SCAN-D4": -19.9, "ωB97M(2)": -18.7, "CCSD(T)": -20.7}], "agreement": {"margin": 4.0, "all methods": {"on_each_member's_sign": {"agree": 8, "disagree": 0}, "on_each_pair's_order": {"agree": 26, "disagree": 2}}, "PBE0-D3(BJ) against ωB97M-V": {"on_each_member's_sign": {"agree": 8, "disagree": 0}, "on_each_pair's_order": {"agree": 27, "disagree": 1}, "mean_difference": 3.7, "mean_absolute_difference_as_percent_of_the_mean_size": 4.5, "mean_absolute_difference_in_changes_between_members_as_percent_of_their_mean_size": 5.6}, "r²SCAN-D4 against ωB97M-V": {"on_each_member's_sign": {"agree": 8, "disagree": 0}, "on_each_pair's_order": {"agree": 26, "disagree": 2}, "mean_difference": 9.09, "mean_absolute_difference_as_percent_of_the_mean_size": 8.2, "mean_absolute_difference_in_changes_between_members_as_percent_of_their_mean_size": 9.6}, "ωB97M(2) against ωB97M-V": {"on_each_member's_sign": {"agree": 8, "disagree": 0}, "on_each_pair's_order": {"agree": 27, "disagree": 0, "too_close_to_tell": 1}, "mean_difference": 3.89, "mean_absolute_difference_as_percent_of_the_mean_size": 3.5, "mean_absolute_difference_in_changes_between_members_as_percent_of_their_mean_size": 3.4}, "CCSD(T) against ωB97M-V": {"on_each_member's_sign": {"agree": 8, "disagree": 0}, "on_each_pair's_order": {"agree": 27, "disagree": 1}, "mean_difference": -4.99, "mean_absolute_difference_as_percent_of_the_mean_size": 4.6, "mean_absolute_difference_in_changes_between_members_as_percent_of_their_mean_size": 6.1}}}, {"quantity": "the saddle point's enthalpy over the separate reactants at 298 K, in kJ/mol", "methods_and_checks": ["Single points, in Gaussian bases, on PBE0-D3(BJ) structures, with shared vibrational and spin–orbit terms. CCSD(T) is in a triple-zeta basis, with MP2's correction to quadruple zeta. A member may never have been made. The check that follows covers only the members that are marked as within it. A check on 9 measured activation energies (of β-hydride elimination from alkyls of B, Al and Ga, and of the decay of SiH4, Si2H6 and GeH4) missed its marks, as only 5 gave a saddle in PBE0. With ωB97M-V added for such saddles, 9 of the same cases give one, and ωB97M-V is off by a mean of 10 kJ/mol (6.3%), and most on Si2H6, whose saddle lies under its products. Its changes between like molecules are 83% off, and too few are clear for a verdict."], "members": [{"member": "BH2(NHMe)", "note": "In enthalpy the saddle lies below the separate products, so parting those takes more than this barrier. The DFT code warned of the saddle in ωB97M-V (changed spin), so that method's value is less sure. The DFT code warned of the saddle in ωB97M(2) (changed spin), so that method's value is less sure. The DFT code warned of the saddle in r²SCAN-D4 (changed spin), so that method's value is less sure. Its own record has more doubts.", "ωB97M-V": 444.1, "PBE0-D3(BJ)": 440.9, "r²SCAN-D4": 437.8, "ωB97M(2)": 451.7, "CCSD(T)": 443.0}, {"member": "AlH2(NHMe)", "note": "The DFT code warned of the saddle in ωB97M-V (changed spin), so that method's value is less sure. The DFT code warned of the saddle in ωB97M(2) (changed spin), so that method's value is less sure. The DFT code warned of the saddle in r²SCAN-D4 (changed spin, unstable start), so that method's value is less sure.", "ωB97M-V": 286.9, "PBE0-D3(BJ)": 268.2, "r²SCAN-D4": 263.7, "ωB97M(2)": 289.8, "CCSD(T)": 278.5}, {"member": "GaH2(NHMe)", "ωB97M-V": 260.9, "PBE0-D3(BJ)": 246.5, "r²SCAN-D4": 238.3, "ωB97M(2)": 264.1, "CCSD(T)": 251.6}, {"member": "InH2(NHMe)", "ωB97M-V": 211.0, "PBE0-D3(BJ)": 190.0, "r²SCAN-D4": 178.2, "ωB97M(2)": 206.8, "CCSD(T)": 192.7}, {"member": "PH2(NHMe)", "note": "The saddle is a singlet, and leads to products of that spin or to their complex. Reaching the triplet product needs a change of spin, and a saddle in that spin may lie lower.", "ωB97M-V": 231.6, "PBE0-D3(BJ)": 221.9, "r²SCAN-D4": 216.6, "ωB97M(2)": 233.1, "CCSD(T)": 230.5}, {"member": "AsH2(NHMe)", "note": "The saddle is a singlet, and leads to products of that spin or to their complex. Reaching the triplet product needs a change of spin, and a saddle in that spin may lie lower.", "ωB97M-V": 190.5, "PBE0-D3(BJ)": 181.0, "r²SCAN-D4": 175.5, "ωB97M(2)": 191.3, "CCSD(T)": 186.5}, {"member": "SbH2(NHMe)", "note": "The saddle is a singlet, and leads to products of that spin or to their complex. Reaching the triplet product needs a change of spin, and a saddle in that spin may lie lower.", "ωB97M-V": 183.0, "PBE0-D3(BJ)": 170.4, "r²SCAN-D4": 164.9, "ωB97M(2)": 180.8, "CCSD(T)": 175.1}, {"member": "BiH2(NHMe)", "note": "The saddle is a singlet, and leads to products of that spin or to their complex. Reaching the triplet product needs a change of spin, and a saddle in that spin may lie lower. BiH has a degenerate ground state, whose spin–orbit lowering (about 30 kJ/mol to first order) is treated only roughly, and may be missed in part or wholly. Every method shares that error.", "ωB97M-V": 150.8, "PBE0-D3(BJ)": 139.3, "r²SCAN-D4": 135.7, "ωB97M(2)": 147.2, "CCSD(T)": 142.4}], "agreement": {"margin": 4.0, "all methods": {"on_each_member's_sign": {"agree": 8, "disagree": 0}, "on_each_pair's_order": {"agree": 27, "disagree": 0, "too_close_to_tell": 1}}, "PBE0-D3(BJ) against ωB97M-V": {"on_each_member's_sign": {"agree": 8, "disagree": 0}, "on_each_pair's_order": {"agree": 28, "disagree": 0}, "mean_difference": -12.6, "mean_absolute_difference_as_percent_of_the_mean_size": 5.1, "mean_absolute_difference_in_changes_between_members_as_percent_of_their_mean_size": 6.6}, "r²SCAN-D4 against ωB97M-V": {"on_each_member's_sign": {"agree": 8, "disagree": 0}, "on_each_pair's_order": {"agree": 27, "disagree": 0, "too_close_to_tell": 1}, "mean_difference": -18.5, "mean_absolute_difference_as_percent_of_the_mean_size": 7.6, "mean_absolute_difference_in_changes_between_members_as_percent_of_their_mean_size": 9.0}, "ωB97M(2) against ωB97M-V": {"on_each_member's_sign": {"agree": 8, "disagree": 0}, "on_each_pair's_order": {"agree": 28, "disagree": 0}, "mean_difference": 0.75, "mean_absolute_difference_as_percent_of_the_mean_size": 1.3, "mean_absolute_difference_in_changes_between_members_as_percent_of_their_mean_size": 4.7}, "CCSD(T) against ωB97M-V": {"on_each_member's_sign": {"agree": 8, "disagree": 0}, "on_each_pair's_order": {"agree": 28, "disagree": 0}, "mean_difference": -7.31, "mean_absolute_difference_as_percent_of_the_mean_size": 3.0, "mean_absolute_difference_in_changes_between_members_as_percent_of_their_mean_size": 6.2}}}]}